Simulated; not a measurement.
{"material": "amorphous Hf₀.₇Sm₀.₃O₁.₈₅ on 4H-SiC", "family": "amorphous insulators on GaN and silicon carbide", "design": {"channel": "4H-SiC", "host": "Hf", "guest": "Sm", "share": 0.3, "nitrogen": 0}, "what": "one periodic stack of partly crystallised Hf₀.₇Sm₀.₃O₁.₈₅ and 4H-SiC(0001), with two interfaces", "formula": "Hf23Sm10C120H24O73Si120", "method": "Quenched from the melt with the learned potential PET-MAD, and partly relaxed in r²SCAN (our DFT code) with the channel's inner planes held. The barriers use this stack's line-up, HSE06 edges for the channel, and dielectric-dependent PBE0 edges for the vibrating glass. The channel is two mirrored halves, whose backs are capped with hydrogen and face each other across a gap.", "check_against_measurements": {"summary": "Barriers for holes were compared with 18 photoemission values from three groups, mostly of simple oxides on GaN. A change of insulator within one group's values was 0.63 eV off, against 1.03 eV for predicting no change, but among the metal oxides alone it was hardly better than predicting no change. Barriers for electrons failed the same check (1.6 eV off, no better than no change), and oxynitrides, the interface's own dipole and the other properties are unchecked.", "properties": {"barrier for holes": {"bar": "missed, with an error in a change of 0.63 eV, where 0.5 was allowed and predicting no change gives 1.03", "least_change_taken_as_resolved": "0.65 eV"}}, "failed": {"barrier for electrons": "an error in a change of 1.63 eV, against a bar of 0.50 and 1.60 for predicting no change"}}, "known_limit": "Against 12 measured cases on GaN and SiC, ten of this method's conduction edges were within about 0.8 eV, as often high as low. MgO's was about 3 eV too low, and that of an oxide of Al and Ti 1.5 eV too high. So a change in the barrier for electrons between insulators was no better than predicting none. Where our DFT code holds a lanthanide's 4f shell in the core, it uses pslibrary's PAW files with an added f projector. That projector was set by agreement with VASP, so a repeat in VASP isn't wholly independent.", "caveats": ["The learned potential treated Sm as Y. DFT has Sm with its 4f shell in the core, so the edges leave out any 4f levels.", "By our own rule, a cell is partly crystallised if its cations' strongest Bragg peak is over half a perfect crystal's. Glassy ones have 0.15 to 0.4 of it, and some lie between.", "The hybrid's gaps of these glasses can miss those of real films by about 2 eV either way. Silica's is 9.9 eV against a measured 8.9 (Afanas'ev and Stesmans, 2000), and MgO's barriers on GaN are 2.3 eV for holes and 0.1 for electrons, against a measured 1.2 and 2.8 (Supardan and colleagues, 2019)."], "against_photoemission": "This very pair wasn't compared. In the check's HfO₂ on 4H-SiC, the insulator's conduction edge over the channel's valence edge is 0.23 eV above one group's measured value, and the barrier for holes is 0.57 eV above one group's measured value. This design may miss by another amount.", "quench_ps": 13.8, "partly_crystallised": true, "strongest_bragg_peak_of_the_cations": 0.5, "barriers_ev": {"electrons": 0.561, "holes": 2.335}, "r2scan_gap_at_one_k_point_ev": 2.819, "largest_force_left_ev_angstrom": 0.115, "structure_from_learned_potential": {"lattice_angstrom": [[9.228, 5.328, 0.0], [-9.228, 5.328, 0.0], [0.0, 0.0, 43.943]], "sites_fractional": [["Si", 0.005, 0.4999, 0.6234], ["Si", 0.168, 0.8317, 0.6238], ["Si", 0.9992, 0.0015, 0.6238], ["Si", 0.1733, 0.3365, 0.6245], ["Si", 0.3355, 0.6684, 0.6245], ["Si", 0.3313, 0.1652, 0.6241], ["Si", 0.5002, 0.5014, 0.6252], ["Si", 0.6651, 0.8358, 0.6241], ["Si", 0.4997, 0.0045, 0.6234], ["Si", 0.6699, 0.341, 0.6235], ["Si", 0.8308, 0.6709, 0.6236], ["Si", 0.8261, 0.1688, 0.6239], ["C", 0.1685, 0.6676, 0.6092], ["C", 0.3316, 1.0, 0.6094], ["C", 0.1663, 0.1668, 0.6097], ["C", 0.3351, 0.5021, 0.6096], ["C", 0.5009, 0.8375, 0.6097], ["C", 0.4988, 0.3334, 0.6102], ["C", 0.665, 0.6687, 0.6095], ["C", 0.833, 0.0031, 0.6102], ["C", 0.6648, 0.1711, 0.6088], ["C", 0.8373, 0.5057, 0.6097], ["C", 0.0009, 0.8355, 0.6101], ["C", 0.0007, 0.3309, 0.6101], ["Si", 0.167, 0.6669, 0.5665], ["Si", 0.333, 1.0, 0.5664], ["Si", 0.1665, 0.1667, 0.5665], ["Si", 0.3336, 0.5003, 0.5668], ["Si", 0.5001, 0.8339, 0.5667], ["Si", 0.4995, 0.3331, 0.5669], ["Si", 0.6658, 0.6667, 0.5666], ["Si", 0.8334, 0.0007, 0.5667], ["Si", 0.6663, 0.1674, 0.5662], ["Si", 0.834, 0.5012, 0.5666], ["Si", 0.0002, 0.8337, 0.5666], ["Si", 0.0003, 0.3326, 0.5668], ["C", 0.1667, 0.5, 0.5521], ["C", 0.3333, 0.8333, 0.5521], ["C", 0.1667, 1.0, 0.5521], ["C", 0.3333, 0.3333, 0.5521], ["C", 0.5, 0.6667, 0.5521], ["C", 0.5, 0.1667, 0.5521], ["C", 0.6667, 0.5, 0.5521], ["C", 0.8333, 0.8333, 0.5521], ["C", 0.6667, 1.0, 0.5521], ["C", 0.8333, 0.3333, 0.5521], ["C", 0.0, 0.6667, 0.5521], ["C", 0.0, 0.1667, 0.5521], ["Si", 0.1667, 0.5, 0.509], ["Si", 0.3333, 0.8333, 0.509], ["Si", 0.1667, 1.0, 0.509], ["Si", 0.3333, 0.3333, 0.509], ["Si", 0.5, 0.6667, 0.509], ["Si", 0.5, 0.1667, 0.509], ["Si", 0.6667, 0.5, 0.509], ["Si", 0.8333, 0.8333, 0.509], ["Si", 0.6667, 1.0, 0.509], ["Si", 0.8333, 0.3333, 0.509], ["Si", 0.0, 0.6667, 0.509], ["Si", 0.0, 0.1667, 0.509], ["C", 0.1667, 0.6667, 0.4947], ["C", 0.3333, 0.0, 0.4947], ["C", 0.1667, 0.1667, 0.4947], ["C", 0.3333, 0.5, 0.4947], ["C", 0.5, 0.8333, 0.4947], ["C", 0.5, 0.3333, 0.4947], ["C", 0.6667, 0.6667, 0.4947], ["C", 0.8333, 0.0, 0.4947], ["C", 0.6667, 0.1667, 0.4947], ["C", 0.8333, 0.5, 0.4947], ["C", 0.0, 0.8333, 0.4947], ["C", 0.0, 0.3333, 0.4947], ["Si", 0.1667, 0.6667, 0.4517], ["Si", 0.3333, 0.0, 0.4517], ["Si", 0.1667, 0.1667, 0.4517], ["Si", 0.3333, 0.5, 0.4517], ["Si", 0.5, 0.8333, 0.4517], ["Si", 0.5, 0.3333, 0.4517], ["Si", 0.6667, 0.6667, 0.4517], ["Si", 0.8333, 0.0, 0.4517], ["Si", 0.6667, 0.1667, 0.4517], ["Si", 0.8333, 0.5, 0.4517], ["Si", 0.0, 0.8333, 0.4517], ["Si", 0.0, 0.3333, 0.4517], ["C", 1.0, 0.5, 0.4375], ["C", 0.1667, 0.8333, 0.4375], ["C", 0.0, 0.0, 0.4375], ["C", 0.1667, 0.3333, 0.4375], ["C", 0.3333, 0.6667, 0.4375], ["C", 0.3333, 0.1667, 0.4375], ["C", 0.5, 0.5, 0.4375], ["C", 0.6667, 0.8333, 0.4375], ["C", 0.5, 1.0, 0.4375], ["C", 0.6667, 0.3333, 0.4375], ["C", 0.8333, 0.6667, 0.4375], ["C", 0.8333, 0.1667, 0.4375], ["Si", 1.0, 0.5, 0.3944], ["Si", 0.1667, 0.8333, 0.3944], ["Si", 0.0, 0.0, 0.3944], ["Si", 0.1667, 0.3333, 0.3944], ["Si", 0.3333, 0.6667, 0.3944], ["Si", 0.3333, 0.1667, 0.3944], ["Si", 0.5, 0.5, 0.3944], ["Si", 0.6667, 0.8333, 0.3944], ["Si", 0.5, 1.0, 0.3944], ["Si", 0.6667, 0.3333, 0.3944], ["Si", 0.8333, 0.6667, 0.3944], ["Si", 0.8333, 0.1667, 0.3944], ["C", 0.1667, 0.6667, 0.3801], ["C", 0.3333, 0.0, 0.3801], ["C", 0.1667, 0.1667, 0.3801], ["C", 0.3333, 0.5, 0.3801], ["C", 0.5, 0.8333, 0.3801], ["C", 0.5, 0.3333, 0.3801], ["C", 0.6667, 0.6667, 0.3801], ["C", 0.8333, 0.0, 0.3801], ["C", 0.6667, 0.1667, 0.3801], ["C", 0.8333, 0.5, 0.3801], ["C", 0.0, 0.8333, 0.3801], ["C", 0.0, 0.3333, 0.3801], ["H", 0.1667, 0.6667, 0.3557], ["H", 0.3333, 0.0, 0.3557], ["H", 0.1667, 0.1667, 0.3557], ["H", 0.3333, 0.5, 0.3557], ["H", 0.5, 0.8333, 0.3557], ["H", 0.5, 0.3333, 0.3557], ["H", 0.6667, 0.6667, 0.3557], ["H", 0.8333, 0.0, 0.3557], ["H", 0.6667, 0.1667, 0.3557], ["H", 0.8333, 0.5, 0.3557], ["H", 0.0, 0.8333, 0.3557], ["H", 0.0, 0.3333, 0.3557], ["Si", 0.9995, 0.4994, 0.9989], ["Si", 0.1647, 0.8331, 0.0004], ["Si", 0.9994, 0.001, 0.0013], ["Si", 0.1667, 0.3331, 0.9994], ["Si", 0.3338, 0.668, 1.0], ["Si", 0.3304, 0.1665, 0.9999], ["Si", 0.5001, 0.5004, 0.9995], ["Si", 0.6665, 0.8344, 0.0006], ["Si", 0.5045, 0.0028, 0.9997], ["Si", 0.67, 0.3355, 0.9993], ["Si", 0.831, 0.6683, 0.9999], ["Si", 0.8341, 0.1658, 0.0005], ["C", 0.1659, 0.6667, 0.0138], ["C", 0.3345, 1.0, 0.0133], ["C", 0.1666, 0.1673, 0.0149], ["C", 0.3339, 0.5012, 0.0136], ["C", 0.5007, 0.8352, 0.0143], ["C", 0.4999, 0.3331, 0.0134], ["C", 0.6653, 0.6675, 0.0145], ["C", 0.8323, 0.9996, 0.0148], ["C", 0.668, 0.1677, 0.0141], ["C", 0.8345, 0.5026, 0.0138], ["C", 0.9995, 0.8331, 0.0145], ["C", 0.9994, 0.3335, 0.014], ["Si", 0.1662, 0.6664, 0.0571], ["Si", 0.3337, 1.0, 0.057], ["Si", 0.1669, 0.1671, 0.0574], ["Si", 0.3335, 0.5001, 0.0569], ["Si", 0.5001, 0.8337, 0.0573], ["Si", 0.4999, 0.3334, 0.0568], ["Si", 0.6663, 0.6666, 0.0573], ["Si", 0.8331, 0.0, 0.0576], ["Si", 0.6668, 0.1668, 0.0572], ["Si", 0.8337, 0.5005, 0.0569], ["Si", 0.9999, 0.8329, 0.0574], ["Si", 0.9998, 0.3335, 0.057], ["C", 0.1667, 0.5, 0.0715], ["C", 0.3333, 0.8333, 0.0715], ["C", 0.1667, 1.0, 0.0715], ["C", 0.3333, 0.3333, 0.0715], ["C", 0.5, 0.6667, 0.0715], ["C", 0.5, 0.1667, 0.0715], ["C", 0.6667, 0.5, 0.0715], ["C", 0.8333, 0.8333, 0.0715], ["C", 0.6667, 1.0, 0.0715], ["C", 0.8333, 0.3333, 0.0715], ["C", 0.0, 0.6667, 0.0715], ["C", 0.0, 0.1667, 0.0715], ["Si", 0.1667, 0.5, 0.1146], ["Si", 0.3333, 0.8333, 0.1146], ["Si", 0.1667, 1.0, 0.1146], ["Si", 0.3333, 0.3333, 0.1146], ["Si", 0.5, 0.6667, 0.1146], ["Si", 0.5, 0.1667, 0.1146], ["Si", 0.6667, 0.5, 0.1146], ["Si", 0.8333, 0.8333, 0.1146], ["Si", 0.6667, 1.0, 0.1146], ["Si", 0.8333, 0.3333, 0.1146], ["Si", 0.0, 0.6667, 0.1146], ["Si", 0.0, 0.1667, 0.1146], ["C", 0.1667, 0.6667, 0.1289], ["C", 0.3333, 0.0, 0.1289], ["C", 0.1667, 0.1667, 0.1289], ["C", 0.3333, 0.5, 0.1289], ["C", 0.5, 0.8333, 0.1289], ["C", 0.5, 0.3333, 0.1289], ["C", 0.6667, 0.6667, 0.1289], ["C", 0.8333, 0.0, 0.1289], ["C", 0.6667, 0.1667, 0.1289], ["C", 0.8333, 0.5, 0.1289], ["C", 0.0, 0.8333, 0.1289], ["C", 0.0, 0.3333, 0.1289], ["Si", 0.1667, 0.6667, 0.1719], ["Si", 0.3333, 0.0, 0.1719], ["Si", 0.1667, 0.1667, 0.1719], ["Si", 0.3333, 0.5, 0.1719], ["Si", 0.5, 0.8333, 0.1719], ["Si", 0.5, 0.3333, 0.1719], ["Si", 0.6667, 0.6667, 0.1719], ["Si", 0.8333, 0.0, 0.1719], ["Si", 0.6667, 0.1667, 0.1719], ["Si", 0.8333, 0.5, 0.1719], ["Si", 0.0, 0.8333, 0.1719], ["Si", 0.0, 0.3333, 0.1719], ["C", 1.0, 0.5, 0.1861], ["C", 0.1667, 0.8333, 0.1861], ["C", 0.0, 0.0, 0.1861], ["C", 0.1667, 0.3333, 0.1861], ["C", 0.3333, 0.6667, 0.1861], ["C", 0.3333, 0.1667, 0.1861], ["C", 0.5, 0.5, 0.1861], ["C", 0.6667, 0.8333, 0.1861], ["C", 0.5, 1.0, 0.1861], ["C", 0.6667, 0.3333, 0.1861], ["C", 0.8333, 0.6667, 0.1861], ["C", 0.8333, 0.1667, 0.1861], ["Si", 1.0, 0.5, 0.2292], ["Si", 0.1667, 0.8333, 0.2292], ["Si", 0.0, 0.0, 0.2292], ["Si", 0.1667, 0.3333, 0.2292], ["Si", 0.3333, 0.6667, 0.2292], ["Si", 0.3333, 0.1667, 0.2292], ["Si", 0.5, 0.5, 0.2292], ["Si", 0.6667, 0.8333, 0.2292], ["Si", 0.5, 1.0, 0.2292], ["Si", 0.6667, 0.3333, 0.2292], ["Si", 0.8333, 0.6667, 0.2292], ["Si", 0.8333, 0.1667, 0.2292], ["C", 0.1667, 0.6667, 0.2435], ["C", 0.3333, 0.0, 0.2435], ["C", 0.1667, 0.1667, 0.2435], ["C", 0.3333, 0.5, 0.2435], ["C", 0.5, 0.8333, 0.2435], ["C", 0.5, 0.3333, 0.2435], ["C", 0.6667, 0.6667, 0.2435], ["C", 0.8333, 0.0, 0.2435], ["C", 0.6667, 0.1667, 0.2435], ["C", 0.8333, 0.5, 0.2435], ["C", 0.0, 0.8333, 0.2435], ["C", 0.0, 0.3333, 0.2435], ["H", 0.1667, 0.6667, 0.2679], ["H", 0.3333, 0.0, 0.2679], ["H", 0.1667, 0.1667, 0.2679], ["H", 0.3333, 0.5, 0.2679], ["H", 0.5, 0.8333, 0.2679], ["H", 0.5, 0.3333, 0.2679], ["H", 0.6667, 0.6667, 0.2679], ["H", 0.8333, 0.0, 0.2679], ["H", 0.6667, 0.1667, 0.2679], ["H", 0.8333, 0.5, 0.2679], ["H", 0.0, 0.8333, 0.2679], ["H", 0.0, 0.3333, 0.2679], ["O", 0.8126, 0.1638, 0.902], ["Hf", 0.6304, 0.1884, 0.6914], ["O", 0.5647, 0.5365, 0.7843], ["O", 0.4168, 0.3296, 0.8961], ["O", 0.5006, 0.4943, 0.6617], ["O", 0.9436, 0.4547, 0.8981], ["O", 0.0384, 0.9452, 0.773], ["Hf", 0.8335, 0.4185, 0.7607], ["O", 0.4994, 0.019, 0.6607], ["O", 0.9991, 0.9977, 0.9646], ["O", 0.1552, 0.2921, 0.7846], ["O", 0.5809, 0.1953, 0.8844], ["O", 0.3403, 0.6759, 0.6608], ["O", 0.1006, 0.1285, 0.904], ["Hf", 0.1633, 0.9865, 0.6898], ["O", 0.2365, 0.8482, 0.8427], ["O", 0.4886, 0.9363, 0.7855], ["Sm", 0.0099, 0.3233, 0.9313], ["Hf", 0.1687, 0.968, 0.8153], ["O", 0.0596, 0.5968, 0.733], ["O", 0.1615, 0.329, 0.963], ["O", 0.7435, 0.9291, 0.8429], ["Hf", 0.7908, 0.3149, 0.8676], ["O", 0.9964, 0.9974, 0.6627], ["O", 0.0051, 0.4305, 0.7814], ["Hf", 0.1577, 0.5619, 0.8739], ["O", 0.6625, 0.8222, 0.7839], ["O", 0.1679, 0.1434, 0.7166], ["O", 0.6634, 0.2534, 0.776], ["O", 0.5117, 0.5082, 0.962], ["O", 0.6757, 0.3333, 0.9626], ["O", 0.4959, 0.8966, 0.9038], ["O", 0.7883, 0.1989, 0.8311], ["O", 0.3315, 0.1582, 0.7896], ["Sm", 0.9273, 0.9597, 0.8725], ["Hf", 0.6824, 0.0047, 0.8069], ["O", 0.3236, 0.0109, 0.9137], ["O", 0.0145, 0.4432, 0.8428], ["Sm", 0.7731, 0.7182, 0.8051], ["O", 0.7072, 0.5369, 0.9095], ["Hf", 0.1331, 0.0052, 0.9334], ["O", 0.974, 0.8627, 0.833], ["O", 0.7244, 0.4441, 0.8502], ["O", 0.3568, 0.4413, 0.7452], ["Hf", 0.5807, 0.4849, 0.8696], ["Sm", 0.903, 0.5554, 0.6885], ["O", 0.3887, 0.3924, 0.8379], ["Sm", 0.5074, 0.2558, 0.9306], ["Hf", 0.5635, 0.7883, 0.8688], ["O", 0.7978, 0.3569, 0.7168], ["Hf", 0.3298, 0.8302, 0.936], ["O", 0.7327, 0.8699, 0.9053], ["O", 0.6654, 0.8365, 0.9625], ["O", 0.5585, 0.0197, 0.7196], ["O", 0.2768, 0.097, 0.8537], ["Hf", 0.0626, 0.7772, 0.7502], ["O", 0.9989, 0.4975, 0.9615], ["O", 0.6857, 0.3565, 0.6607], ["Hf", 0.7927, 0.8187, 0.6928], ["O", 0.8752, 0.1138, 0.7839], ["O", 0.5113, 0.6178, 0.8984], ["O", 0.8045, 0.1697, 0.6615], ["O", 0.1798, 0.7031, 0.9067], ["Sm", 0.3761, 0.8281, 0.6949], ["O", 0.3376, 0.6873, 0.9629], ["O", 0.3561, 0.6772, 0.7314], ["O", 0.0138, 0.4933, 0.6602], ["O", 0.1743, 0.8355, 0.6618], ["O", 0.6744, 0.8427, 0.6614], ["O", 0.9733, 0.8023, 0.7105], ["Hf", 0.6903, 0.0065, 0.9307], ["O", 0.8218, 0.6743, 0.9626], ["O", 0.3196, 0.156, 0.9624], ["O", 0.646, 0.6849, 0.7212], ["O", 0.0508, 0.305, 0.7306], ["O", 0.0591, 0.1775, 0.8437], ["Sm", 0.9908, 0.2033, 0.6869], ["O", 0.8292, 0.1527, 0.9627], ["Hf", 0.5164, 0.6633, 0.755], ["Sm", 0.3803, 0.3505, 0.6969], ["O", 0.1858, 0.3304, 0.6619], ["O", 0.1639, 0.837, 0.9617], ["O", 0.3202, 0.6056, 0.7886], ["O", 0.8685, 0.6215, 0.7707], ["O", 0.6425, 0.6668, 0.8471], ["Hf", 0.6472, 0.6631, 0.9337], ["O", 0.1817, 0.4098, 0.892], ["O", 0.2004, 0.8276, 0.7866], ["O", 0.494, 0.2368, 0.7141], ["O", 0.2502, 0.92, 0.7237], ["O", 0.8744, 0.0045, 0.7189], ["Hf", 0.0196, 0.1105, 0.7526], ["O", 0.313, 0.1505, 0.662], ["O", 0.9932, 0.8404, 0.908], ["O", 0.8266, 0.6808, 0.6613], ["Hf", 0.2386, 0.2702, 0.8714], ["Sm", 0.4577, 0.0915, 0.7552], ["Hf", 0.3397, 0.7812, 0.8121], ["O", 0.5111, 0.9373, 0.8427], ["Hf", 0.1822, 0.4959, 0.751], ["O", 0.5143, 0.0013, 0.9608], ["Sm", 0.9437, 0.6252, 0.927], ["Hf", 0.3987, 0.0131, 0.8709], ["O", 0.3496, 0.6679, 0.8517], ["Hf", 0.37, 0.3621, 0.792], ["Hf", 0.9964, 0.2842, 0.8141]]}, "structure_after_r2scan": {"lattice_angstrom": [[9.228, 5.328, 0.0], [-9.228, 5.328, 0.0], [0.0, 0.0, 43.943]], "sites_fractional": [["Si", 0.0049, 0.4968, 0.6232], ["Si", 0.1664, 0.8301, 0.6234], ["Si", 0.9985, 0.0006, 0.6234], ["Si", 0.1746, 0.3353, 0.6236], ["Si", 0.3343, 0.6653, 0.6236], ["Si", 0.3307, 0.1634, 0.6237], ["Si", 0.5008, 0.5014, 0.6242], ["Si", 0.6639, 0.8339, 0.6238], ["Si", 0.4982, 0.0027, 0.6227], ["Si", 0.6686, 0.339, 0.6234], ["Si", 0.8302, 0.6711, 0.6231], ["Si", 0.8231, 0.1649, 0.6229], ["C", 0.167, 0.6655, 0.6091], ["C", 0.3305, 0.9982, 0.6091], ["C", 0.166, 0.1653, 0.6093], ["C", 0.3352, 0.5008, 0.6087], ["C", 0.4999, 0.8358, 0.6095], ["C", 0.4984, 0.3321, 0.61], ["C", 0.6649, 0.6683, 0.6089], ["C", 0.8318, 0.001, 0.6099], ["C", 0.6632, 0.1698, 0.6083], ["C", 0.8372, 0.5046, 0.6101], ["C", 0.0005, 0.8348, 0.6097], ["C", 0.9999, 0.3283, 0.61], ["Si", 0.1667, 0.6665, 0.5664], ["Si", 0.3327, 0.9996, 0.5663], ["Si", 0.1665, 0.1663, 0.5664], ["Si", 0.3337, 0.5, 0.5664], ["Si", 0.5, 0.8336, 0.5665], ["Si", 0.4993, 0.3326, 0.5668], ["Si", 0.6659, 0.6668, 0.5663], ["Si", 0.8332, 0.0002, 0.5665], ["Si", 0.6658, 0.1672, 0.5659], ["Si", 0.8342, 0.5011, 0.5666], ["Si", 0.0002, 0.8336, 0.5665], ["Si", 0.0002, 0.332, 0.5666], ["C", 0.1667, 0.5, 0.5521], ["C", 0.3333, 0.8333, 0.5521], ["C", 0.1667, 1.0, 0.5521], ["C", 0.3333, 0.3333, 0.5521], ["C", 0.5, 0.6667, 0.5521], ["C", 0.5, 0.1667, 0.5521], ["C", 0.6667, 0.5, 0.5521], ["C", 0.8333, 0.8333, 0.5521], ["C", 0.6667, 1.0, 0.5521], ["C", 0.8333, 0.3333, 0.5521], ["C", 0.0, 0.6667, 0.5521], ["C", 0.0, 0.1667, 0.5521], ["Si", 0.1667, 0.5, 0.509], ["Si", 0.3333, 0.8333, 0.509], ["Si", 0.1667, 1.0, 0.509], ["Si", 0.3333, 0.3333, 0.509], ["Si", 0.5, 0.6667, 0.509], ["Si", 0.5, 0.1667, 0.509], ["Si", 0.6667, 0.5, 0.509], ["Si", 0.8333, 0.8333, 0.509], ["Si", 0.6667, 1.0, 0.509], ["Si", 0.8333, 0.3333, 0.509], ["Si", 0.0, 0.6667, 0.509], ["Si", 0.0, 0.1667, 0.509], ["C", 0.1667, 0.6667, 0.4947], ["C", 0.3333, 0.0, 0.4947], ["C", 0.1667, 0.1667, 0.4947], ["C", 0.3333, 0.5, 0.4947], ["C", 0.5, 0.8333, 0.4947], ["C", 0.5, 0.3333, 0.4947], ["C", 0.6667, 0.6667, 0.4947], ["C", 0.8333, 0.0, 0.4947], ["C", 0.6667, 0.1667, 0.4947], ["C", 0.8333, 0.5, 0.4947], ["C", 0.0, 0.8333, 0.4947], ["C", 0.0, 0.3333, 0.4947], ["Si", 0.1667, 0.6667, 0.4517], ["Si", 0.3333, 0.0, 0.4517], ["Si", 0.1667, 0.1667, 0.4517], ["Si", 0.3333, 0.5, 0.4517], ["Si", 0.5, 0.8333, 0.4517], ["Si", 0.5, 0.3333, 0.4517], ["Si", 0.6667, 0.6667, 0.4517], ["Si", 0.8333, 0.0, 0.4517], ["Si", 0.6667, 0.1667, 0.4517], ["Si", 0.8333, 0.5, 0.4517], ["Si", 0.0, 0.8333, 0.4517], ["Si", 0.0, 0.3333, 0.4517], ["C", 1.0, 0.5, 0.4375], ["C", 0.1667, 0.8333, 0.4375], ["C", 0.0, 0.0, 0.4375], ["C", 0.1667, 0.3333, 0.4375], ["C", 0.3333, 0.6667, 0.4375], ["C", 0.3333, 0.1667, 0.4375], ["C", 0.5, 0.5, 0.4375], ["C", 0.6667, 0.8333, 0.4375], ["C", 0.5, 1.0, 0.4375], ["C", 0.6667, 0.3333, 0.4375], ["C", 0.8333, 0.6667, 0.4375], ["C", 0.8333, 0.1667, 0.4375], ["Si", 1.0, 0.5, 0.3944], ["Si", 0.1667, 0.8333, 0.3944], ["Si", 0.0, 0.0, 0.3944], ["Si", 0.1667, 0.3333, 0.3944], ["Si", 0.3333, 0.6667, 0.3944], ["Si", 0.3333, 0.1667, 0.3944], ["Si", 0.5, 0.5, 0.3944], ["Si", 0.6667, 0.8333, 0.3944], ["Si", 0.5, 1.0, 0.3944], ["Si", 0.6667, 0.3333, 0.3944], ["Si", 0.8333, 0.6667, 0.3944], ["Si", 0.8333, 0.1667, 0.3944], ["C", 0.1667, 0.6667, 0.3801], ["C", 0.3333, 0.0, 0.3801], ["C", 0.1667, 0.1667, 0.3801], ["C", 0.3333, 0.5, 0.3801], ["C", 0.5, 0.8333, 0.3801], ["C", 0.5, 0.3333, 0.3801], ["C", 0.6667, 0.6667, 0.3801], ["C", 0.8333, 0.0, 0.3801], ["C", 0.6667, 0.1667, 0.3801], ["C", 0.8333, 0.5, 0.3801], ["C", 0.0, 0.8333, 0.3801], ["C", 0.0, 0.3333, 0.3801], ["H", 0.1667, 0.6667, 0.3557], ["H", 0.3333, 0.0, 0.3557], ["H", 0.1667, 0.1667, 0.3557], ["H", 0.3333, 0.5, 0.3557], ["H", 0.5, 0.8333, 0.3557], ["H", 0.5, 0.3333, 0.3557], ["H", 0.6667, 0.6667, 0.3557], ["H", 0.8333, 0.0, 0.3557], ["H", 0.6667, 0.1667, 0.3557], ["H", 0.8333, 0.5, 0.3557], ["H", 0.0, 0.8333, 0.3557], ["H", 0.0, 0.3333, 0.3557], ["Si", 0.001, 0.4975, 0.9993], ["Si", 0.1644, 0.8311, 0.0008], ["Si", 0.9992, 0.9999, 0.0015], ["Si", 0.1686, 0.3316, 1.0], ["Si", 0.3339, 0.6665, 0.0003], ["Si", 0.3299, 0.1642, 0.0005], ["Si", 0.4991, 0.4981, 0.9997], ["Si", 0.6658, 0.8324, 0.0009], ["Si", 0.504, 0.0015, 0.9999], ["Si", 0.6732, 0.3362, 0.9997], ["Si", 0.8302, 0.6674, 0.0003], ["Si", 0.8331, 0.1634, 0.0005], ["C", 0.1664, 0.6655, 0.0141], ["C", 0.3343, 0.9982, 0.0136], ["C", 0.1665, 0.1654, 0.0153], ["C", 0.3344, 0.5004, 0.014], ["C", 0.5006, 0.8343, 0.0144], ["C", 0.5006, 0.3315, 0.0133], ["C", 0.6643, 0.6657, 0.0146], ["C", 0.8321, 0.9979, 0.0149], ["C", 0.668, 0.1668, 0.0141], ["C", 0.8364, 0.5029, 0.0141], ["C", 0.9993, 0.8322, 0.0145], ["C", 0.9995, 0.331, 0.014], ["Si", 0.1662, 0.6662, 0.0572], ["Si", 0.3337, 0.9995, 0.0571], ["Si", 0.1667, 0.1666, 0.0576], ["Si", 0.3336, 0.5001, 0.0571], ["Si", 0.5001, 0.8336, 0.0573], ["Si", 0.5, 0.333, 0.0568], ["Si", 0.666, 0.6664, 0.0574], ["Si", 0.833, 0.9996, 0.0576], ["Si", 0.6668, 0.1665, 0.0572], ["Si", 0.8341, 0.5006, 0.057], ["Si", 0.9998, 0.8327, 0.0574], ["Si", 0.9996, 0.3327, 0.057], ["C", 0.1667, 0.5, 0.0715], ["C", 0.3333, 0.8333, 0.0715], ["C", 0.1667, 1.0, 0.0715], ["C", 0.3333, 0.3333, 0.0715], ["C", 0.5, 0.6667, 0.0715], ["C", 0.5, 0.1667, 0.0715], ["C", 0.6667, 0.5, 0.0715], ["C", 0.8333, 0.8333, 0.0715], ["C", 0.6667, 1.0, 0.0715], ["C", 0.8333, 0.3333, 0.0715], ["C", 0.0, 0.6667, 0.0715], ["C", 0.0, 0.1667, 0.0715], ["Si", 0.1667, 0.5, 0.1146], ["Si", 0.3333, 0.8333, 0.1146], ["Si", 0.1667, 1.0, 0.1146], ["Si", 0.3333, 0.3333, 0.1146], ["Si", 0.5, 0.6667, 0.1146], ["Si", 0.5, 0.1667, 0.1146], ["Si", 0.6667, 0.5, 0.1146], ["Si", 0.8333, 0.8333, 0.1146], ["Si", 0.6667, 1.0, 0.1146], ["Si", 0.8333, 0.3333, 0.1146], ["Si", 0.0, 0.6667, 0.1146], ["Si", 0.0, 0.1667, 0.1146], ["C", 0.1667, 0.6667, 0.1289], ["C", 0.3333, 0.0, 0.1289], ["C", 0.1667, 0.1667, 0.1289], ["C", 0.3333, 0.5, 0.1289], ["C", 0.5, 0.8333, 0.1289], ["C", 0.5, 0.3333, 0.1289], ["C", 0.6667, 0.6667, 0.1289], ["C", 0.8333, 0.0, 0.1289], ["C", 0.6667, 0.1667, 0.1289], ["C", 0.8333, 0.5, 0.1289], ["C", 0.0, 0.8333, 0.1289], ["C", 0.0, 0.3333, 0.1289], ["Si", 0.1667, 0.6667, 0.1719], ["Si", 0.3333, 0.0, 0.1719], ["Si", 0.1667, 0.1667, 0.1719], ["Si", 0.3333, 0.5, 0.1719], ["Si", 0.5, 0.8333, 0.1719], ["Si", 0.5, 0.3333, 0.1719], ["Si", 0.6667, 0.6667, 0.1719], ["Si", 0.8333, 0.0, 0.1719], ["Si", 0.6667, 0.1667, 0.1719], ["Si", 0.8333, 0.5, 0.1719], ["Si", 0.0, 0.8333, 0.1719], ["Si", 0.0, 0.3333, 0.1719], ["C", 1.0, 0.5, 0.1861], ["C", 0.1667, 0.8333, 0.1861], ["C", 0.0, 0.0, 0.1861], ["C", 0.1667, 0.3333, 0.1861], ["C", 0.3333, 0.6667, 0.1861], ["C", 0.3333, 0.1667, 0.1861], ["C", 0.5, 0.5, 0.1861], ["C", 0.6667, 0.8333, 0.1861], ["C", 0.5, 1.0, 0.1861], ["C", 0.6667, 0.3333, 0.1861], ["C", 0.8333, 0.6667, 0.1861], ["C", 0.8333, 0.1667, 0.1861], ["Si", 1.0, 0.5, 0.2292], ["Si", 0.1667, 0.8333, 0.2292], ["Si", 0.0, 0.0, 0.2292], ["Si", 0.1667, 0.3333, 0.2292], ["Si", 0.3333, 0.6667, 0.2292], ["Si", 0.3333, 0.1667, 0.2292], ["Si", 0.5, 0.5, 0.2292], ["Si", 0.6667, 0.8333, 0.2292], ["Si", 0.5, 1.0, 0.2292], ["Si", 0.6667, 0.3333, 0.2292], ["Si", 0.8333, 0.6667, 0.2292], ["Si", 0.8333, 0.1667, 0.2292], ["C", 0.1667, 0.6667, 0.2435], ["C", 0.3333, 0.0, 0.2435], ["C", 0.1667, 0.1667, 0.2435], ["C", 0.3333, 0.5, 0.2435], ["C", 0.5, 0.8333, 0.2435], ["C", 0.5, 0.3333, 0.2435], ["C", 0.6667, 0.6667, 0.2435], ["C", 0.8333, 0.0, 0.2435], ["C", 0.6667, 0.1667, 0.2435], ["C", 0.8333, 0.5, 0.2435], ["C", 0.0, 0.8333, 0.2435], ["C", 0.0, 0.3333, 0.2435], ["H", 0.1667, 0.6667, 0.2679], ["H", 0.3333, 0.0, 0.2679], ["H", 0.1667, 0.1667, 0.2679], ["H", 0.3333, 0.5, 0.2679], ["H", 0.5, 0.8333, 0.2679], ["H", 0.5, 0.3333, 0.2679], ["H", 0.6667, 0.6667, 0.2679], ["H", 0.8333, 0.0, 0.2679], ["H", 0.6667, 0.1667, 0.2679], ["H", 0.8333, 0.5, 0.2679], ["H", 0.0, 0.8333, 0.2679], ["H", 0.0, 0.3333, 0.2679], ["O", 0.812, 0.1496, 0.901], ["Hf", 0.632, 0.1798, 0.6904], ["O", 0.5672, 0.5298, 0.7839], ["O", 0.4191, 0.3241, 0.8957], ["O", 0.5077, 0.5006, 0.6606], ["O", 0.9436, 0.4452, 0.8974], ["O", 0.0367, 0.9377, 0.7734], ["Hf", 0.8407, 0.4103, 0.7593], ["O", 0.4966, 0.0164, 0.66], ["O", 0.9986, 0.9975, 0.9646], ["O", 0.1585, 0.2901, 0.7853], ["O", 0.5815, 0.1854, 0.8839], ["O", 0.3363, 0.6641, 0.6598], ["O", 0.1066, 0.1319, 0.9054], ["Hf", 0.1601, 0.986, 0.689], ["O", 0.2367, 0.8413, 0.8426], ["O", 0.4913, 0.9286, 0.7853], ["Sm", 0.0171, 0.314, 0.9311], ["Hf", 0.1719, 0.9637, 0.8157], ["O", 0.0694, 0.5972, 0.7323], ["O", 0.1727, 0.327, 0.9638], ["O", 0.7401, 0.9195, 0.8418], ["Hf", 0.7911, 0.3064, 0.8674], ["O", 0.9956, 0.9972, 0.6623], ["O", 0.009, 0.4292, 0.7819], ["Hf", 0.1574, 0.5578, 0.8734], ["O", 0.6678, 0.82, 0.7825], ["O", 0.1718, 0.1401, 0.7175], ["O", 0.6732, 0.2492, 0.776], ["O", 0.5084, 0.5022, 0.9622], ["O", 0.6903, 0.3422, 0.9631], ["O", 0.4928, 0.8894, 0.904], ["O", 0.79, 0.1915, 0.8312], ["O", 0.3313, 0.156, 0.7908], ["Sm", 0.9271, 0.9581, 0.8734], ["Hf", 0.6849, 0.0002, 0.8063], ["O", 0.321, 0.0038, 0.9139], ["O", 0.0157, 0.4395, 0.8421], ["Sm", 0.7816, 0.7146, 0.8048], ["O", 0.7034, 0.5309, 0.91], ["Hf", 0.135, 0.0031, 0.9343], ["O", 0.9812, 0.8585, 0.834], ["O", 0.7242, 0.436, 0.8505], ["O", 0.3587, 0.4372, 0.7463], ["Hf", 0.5826, 0.4804, 0.87], ["Sm", 0.9011, 0.5533, 0.6881], ["O", 0.3924, 0.39, 0.8384], ["Sm", 0.5117, 0.2515, 0.9316], ["Hf", 0.5618, 0.7806, 0.8689], ["O", 0.8103, 0.3403, 0.7155], ["Hf", 0.3274, 0.8248, 0.9364], ["O", 0.7264, 0.8601, 0.9059], ["O", 0.6617, 0.8322, 0.9627], ["O", 0.5624, 0.014, 0.7189], ["O", 0.2787, 0.0914, 0.8541], ["Hf", 0.0649, 0.7755, 0.7496], ["O", 0.0058, 0.4937, 0.9621], ["O", 0.6835, 0.3527, 0.6607], ["Hf", 0.7936, 0.8213, 0.692], ["O", 0.8783, 0.1104, 0.7837], ["O", 0.508, 0.6103, 0.8984], ["O", 0.7945, 0.161, 0.6603], ["O", 0.1821, 0.6978, 0.9066], ["Sm", 0.3703, 0.8191, 0.6944], ["O", 0.3381, 0.6843, 0.9632], ["O", 0.3627, 0.6714, 0.7319], ["O", 0.0137, 0.4822, 0.6601], ["O", 0.1686, 0.8301, 0.6615], ["O", 0.6718, 0.841, 0.6611], ["O", 0.9723, 0.8021, 0.7104], ["Hf", 0.6869, 0.9996, 0.9311], ["O", 0.8175, 0.6737, 0.9631], ["O", 0.3174, 0.1502, 0.963], ["O", 0.6494, 0.68, 0.7204], ["O", 0.0558, 0.3046, 0.7327], ["O", 0.064, 0.1753, 0.8434], ["Sm", 0.9909, 0.2236, 0.6865], ["O", 0.8252, 0.1465, 0.9628], ["Hf", 0.523, 0.6585, 0.7548], ["Sm", 0.3876, 0.3554, 0.6968], ["O", 0.192, 0.3308, 0.6608], ["O", 0.1631, 0.8332, 0.962], ["O", 0.3249, 0.6014, 0.7895], ["O", 0.8696, 0.6114, 0.7677], ["O", 0.6446, 0.6618, 0.8477], ["Hf", 0.6425, 0.6575, 0.9343], ["O", 0.1884, 0.4096, 0.8905], ["O", 0.2042, 0.8253, 0.786], ["O", 0.5047, 0.2382, 0.7137], ["O", 0.2479, 0.9186, 0.723], ["O", 0.8771, 0.0068, 0.7184], ["Hf", 0.0214, 0.1066, 0.7521], ["O", 0.3124, 0.1467, 0.6616], ["O", 0.9971, 0.8395, 0.9088], ["O", 0.8263, 0.6849, 0.6606], ["Hf", 0.2423, 0.2669, 0.8715], ["Sm", 0.4564, 0.0869, 0.7553], ["Hf", 0.3416, 0.7771, 0.812], ["O", 0.5105, 0.9309, 0.8424], ["Hf", 0.1889, 0.4952, 0.7525], ["O", 0.5125, 0.0009, 0.9608], ["Sm", 0.9413, 0.617, 0.9281], ["Hf", 0.3978, 0.0045, 0.8715], ["O", 0.3498, 0.6617, 0.8514], ["Hf", 0.3716, 0.3596, 0.7928], ["Hf", 0.9981, 0.2794, 0.8141]]}, "definitions": "The barrier for holes is the channel's valence edge less the insulator's, and that for electrons is the insulator's conduction edge less the channel's. By our own rule, the glass's valence edge passes over one filled level for every 20 anions, which in oxides usually puts it 0.2 to 0.7 eV under the highest, and with nitrogen can put it further. Its conduction edge passes over up to as many empty levels that are spread over fewer than ten atoms.", "run_times": ["r²SCAN and HSE06 on the channel's crystal in our DFT code (8 atoms): 8 s on 16 vCPUs (Intel Xeon).", "melt, quench and vibrations of the glass with PET-MAD, 6 runs (97 atoms): 1,700 to 1,896 s each on 4 vCPUs (AMD EPYC).", "r²SCAN relaxation of the glass in our DFT code, 6 runs (97 atoms): 146 to 876 s each on 16 vCPUs (AMD EPYC, Intel Xeon).", "levels of the glass in our DFT code, once with HSE06 and twice with dielectric-dependent PBE0, 6 runs (97 atoms): 410 to 712 s each on 16 vCPUs (AMD EPYC, Intel Xeon).", "melt and quench of the insulator on the channel with PET-MAD, 10 runs (274 atoms): 766 to 1,724 s each on 16 vCPUs (AMD EPYC, Intel Xeon).", "r²SCAN relaxation of the stack in our DFT code, 10 runs (370 atoms): 280 to 985 s each on 16 vCPUs (Intel Xeon)."]}